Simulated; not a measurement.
{"series": "Loss of Me from GaMeZ2 as a radical, in the gas", "what_changes": "the ligand Z, which stays", "about": "These values are gathered from the members' own records, and the series may have further members that aren't given here. A pair of members is compared in the methods that have both. The methods disagree on it if two put it in opposite orders, each by more than any stated margin, and it's otherwise too close to tell if one is within that margin. Signs are counted likewise. A percentage is null where the mean size is within the margin. Agreement between methods doesn't show that they're right.", "quantities": [{"quantity": "the reaction's enthalpy at 298 K, in kJ/mol", "methods_and_checks": ["Single points, in Gaussian bases, on PBE0-D3(BJ) structures, with shared vibrational and spin–orbit terms. CCSD(T) is in a triple-zeta basis, with MP2's correction to quadruple zeta. A member may never have been made. The check that follows covers only the members that are marked as within it. On 36 measured main-group bond enthalpies (nearly all to H, halogens or alkyls, and none of them to Ga or In), ωB97M-V is off by a mean of 10 kJ/mol (3.1%), and passes the marks that were set beforehand."], "members": [{"member": "GaH2Me (Z = H)", "ωB97M-V": 317.1, "PBE0-D3(BJ)": 308.5, "r²SCAN-D4": 294.3, "ωB97M(2)": 322.0, "CCSD(T)": 319.3}, {"member": "GaMe3 (Z = Me)", "ωB97M-V": 317.3, "PBE0-D3(BJ)": 307.4, "r²SCAN-D4": 292.7, "ωB97M(2)": 321.5, "CCSD(T)": 319.2}, {"member": "GaMeF2 (Z = F)", "ωB97M-V": 325.9, "PBE0-D3(BJ)": 317.2, "r²SCAN-D4": 301.7, "ωB97M(2)": 328.0, "CCSD(T)": 331.5}, {"member": "GaMeCl2 (Z = Cl)", "ωB97M-V": 315.6, "PBE0-D3(BJ)": 306.2, "r²SCAN-D4": 291.6, "ωB97M(2)": 321.2, "CCSD(T)": 320.1}, {"member": "GaMe(NH2)2 (Z = NH2, amido)", "note": "In PBE0-D3(BJ), GaMe(NH2)2 keeps 1 stray imaginary mode, of up to 85i cm⁻¹, which pushing the atoms that way didn't remove.", "ωB97M-V": 329.9, "PBE0-D3(BJ)": 318.5, "r²SCAN-D4": 301.0, "ωB97M(2)": 332.7, "CCSD(T)": 331.3}, {"member": "GaMe(NMe2)2 (Z = NMe2, dimethylamido)", "ωB97M-V": 324.6, "PBE0-D3(BJ)": 312.0, "r²SCAN-D4": 291.7, "ωB97M(2)": 327.2, "CCSD(T)": 325.8}, {"member": "GaMe(OH)2 (Z = OH, hydroxo)", "ωB97M-V": 318.2, "PBE0-D3(BJ)": 308.2, "r²SCAN-D4": 290.7, "ωB97M(2)": 322.0, "CCSD(T)": 323.4}, {"member": "GaMe(OMe)2 (Z = OMe, methoxo)", "ωB97M-V": 321.4, "PBE0-D3(BJ)": 309.1, "r²SCAN-D4": 290.8, "ωB97M(2)": 325.5, "CCSD(T)": 327.0}], "agreement": {"margin": 4.0, "all methods": {"on_each_member's_sign": {"agree": 8, "disagree": 0}, "on_each_pair's_order": {"agree": 10, "disagree": 0, "too_close_to_tell": 18}}, "PBE0-D3(BJ) against ωB97M-V": {"on_each_member's_sign": {"agree": 8, "disagree": 0}, "on_each_pair's_order": {"agree": 13, "disagree": 0, "too_close_to_tell": 15}, "mean_difference": -10.4, "mean_absolute_difference_as_percent_of_the_mean_size": 3.2, "mean_absolute_difference_in_changes_between_members_as_percent_of_their_mean_size": 30.8}, "r²SCAN-D4 against ωB97M-V": {"on_each_member's_sign": {"agree": 8, "disagree": 0}, "on_each_pair's_order": {"agree": 11, "disagree": 0, "too_close_to_tell": 17}, "mean_difference": -26.9, "mean_absolute_difference_as_percent_of_the_mean_size": 8.4, "mean_absolute_difference_in_changes_between_members_as_percent_of_their_mean_size": 71.3}, "ωB97M(2) against ωB97M-V": {"on_each_member's_sign": {"agree": 8, "disagree": 0}, "on_each_pair's_order": {"agree": 15, "disagree": 0, "too_close_to_tell": 13}, "mean_difference": 3.76, "mean_absolute_difference_as_percent_of_the_mean_size": 1.2, "mean_absolute_difference_in_changes_between_members_as_percent_of_their_mean_size": 23.9}, "CCSD(T) against ωB97M-V": {"on_each_member's_sign": {"agree": 8, "disagree": 0}, "on_each_pair's_order": {"agree": 17, "disagree": 0, "too_close_to_tell": 11}, "mean_difference": 3.45, "mean_absolute_difference_as_percent_of_the_mean_size": 1.1, "mean_absolute_difference_in_changes_between_members_as_percent_of_their_mean_size": 37.8}}}, {"quantity": "the length of the bond that breaks, in Å", "methods_and_checks": ["Relaxed in PBE0-D3(BJ), in the DFT code. On 33 measured gas-phase bond lengths, PBE0-D3(BJ) is off by a mean of 0.009 Å (0.5%), and passes the marks that were set beforehand."], "members": [{"member": "GaH2Me (Z = H)", "PBE0-D3(BJ)": 1.954}, {"member": "GaMe3 (Z = Me)", "PBE0-D3(BJ)": 1.965}, {"member": "GaMeF2 (Z = F)", "PBE0-D3(BJ)": 1.922}, {"member": "GaMeCl2 (Z = Cl)", "PBE0-D3(BJ)": 1.93}, {"member": "GaMe(NH2)2 (Z = NH2, amido)", "PBE0-D3(BJ)": 1.943}, {"member": "GaMe(NMe2)2 (Z = NMe2, dimethylamido)", "PBE0-D3(BJ)": 1.949}, {"member": "GaMe(OH)2 (Z = OH, hydroxo)", "PBE0-D3(BJ)": 1.934}, {"member": "GaMe(OMe)2 (Z = OMe, methoxo)", "PBE0-D3(BJ)": 1.933}]}]}